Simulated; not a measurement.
{"subject": "Diffusion of one Pt adatom on bare AlN(10-10)", "series": ["Adatoms on bare AlN(10-10), in which the adatom changes", "Pt adatoms on bare faces of compounds and semiconductors, in which the substrate changes"], "substrate": "The cell has Al₄₈N₄₈ and one adatom, in 10.56 × 9.95 Å at 118°, and is 24.4 Å high. The slab was cut from the bulk crystal, with 4 bilayers and a bare, relaxed back. The lowest 2 are held. Its lattice constants are r²SCAN+rVV10's. The clean slab was relaxed in each semilocal method, also from one random shake, which found nothing lower by over 0.02 eV.", "method": {"r²SCAN+rVV10": "Plane-wave PAW in the DFT code, with a cutoff of 570 eV (the middle of a smooth one), 2 × 2 k-points centred on Γ, Gaussian smearing of 0.01 eV extrapolated to zero, and a dipole correction. Spin is collinear, with a free moment. Each site and saddle is converged to 0.03 eV/Å on DFT's own forces, and each saddle's DFT curvature along its path is negative or nearly zero, unless a doubt says otherwise. Forces had an SCF tolerance of 1e-6 eV an atom, which is looser than the default. Each energy had the default, and the program's search for lower electronic states.", "rev-vdW-DF2": "Converged in the same way in the same cell, with a cutoff of 510 eV. Its points began at r²SCAN+rVV10's, and it had no search of its own for other sites or paths.", "PBEsol": "Converged in the same way in the same cell, with a cutoff of 510 eV. Its points began at r²SCAN+rVV10's, and it had no search of its own for other sites or paths.", "HSE06+D3(BJ)": "Single points on r²SCAN+rVV10's structures, at 510 eV, with the search for lower electronic states. D3 has its published weights, under which its coefficients can jump along a path, so the barriers are HSE06's without it. Only each route's highest saddle was repeated.", "search": "The learned potential PET-MAD-S v1.6.0, corrected to this case's 54 r²SCAN+rVV10 points, proposed the structures. From 14 unlike places it found 3 sites and traced 6 paths between sites. Exchange with the surface's atoms isn't covered. Every energy here is DFT's, but which sites a saddle joins, and the stability of each point in other directions, rest on that corrected potential. Routes that stop at a minimum beneath the surface weren't sought.", "left_out": "The energies have no zero-point or thermal part, and no spin–orbit coupling. The cell is neutral, and the surface has no defects but those named."}, "known_errors": ["Against 87 measured barriers on flat faces, mostly of metals, r²SCAN+rVV10's median error is 26% (0.08 eV), more often too high than too low, which misses our mark of 20%. Between cases that share an adatom or a substrate and differ by over 0.1 eV, it has the right order in 169 of 186 pairs, with a mean error of 47% of the mean difference. The measurements have errors too, and those of different laboratories sometimes differ severalfold. Only 9 of them aren't on metals (Ge(001), Si(001), TiO2(110), graphene), and there the median error is 31% (0.09 eV), or 26% in PBEsol.", "Against 26 measured adsorption energies of metal atoms, nearly all on metals, r²SCAN+rVV10's median error is 26% (0.53 eV; always guessing the measured median gives 15%), and it binds too strongly in 21. That misses our mark of 10%.", "A harder search from other starts, begun on another potential, was made for 19 random cases of this sort (4 slower ones, on the less symmetric faces above all, had not ended, and may do worse). It changed 1 of 18 barriers by over 0.03 eV (+0.12 eV), and 3 more had a value in only one of the searches. Rearranged structures are only met by chance, and it met one over 0.1 eV below the usual search's lowest in 4 of those cases. In one its lowest site was 0.1 eV (3%) lower.", "Thicker or wider slabs of this sort weren't tried with an adatom."], "meanings": "An adsorption energy is from the clean slab and the free atom, and is negative where the atom binds. A barrier for hopping is the highest saddle on the lowest route that was found from the adatom's lowest site to a copy of it, less that site's energy. A structure counts as rearranged, and not as a site, if an atom of the slab has left its place, or if the adatom lies over 2 Å below where it would touch the slab from above (by covalent radii).", "doubts": ["Some of these results are doubtful; see the notes after them."], "energies_eV": {"barrier for hopping, in the easiest direction": {"r²SCAN+rVV10": 0.699, "rev-vdW-DF2": 0.723, "PBEsol": 0.645, "HSE06": 0.732}, "barrier for hopping, in any other direction": {"r²SCAN+rVV10": 1.625, "rev-vdW-DF2": 1.449, "PBEsol": 1.578, "HSE06": 1.748}, "adsorption energy": {"r²SCAN+rVV10": -4.234, "rev-vdW-DF2": -4.211, "PBEsol": -4.469, "HSE06+D3(BJ)": -4.058}}, "agreement_between_methods": ["The barrier for hopping spans 0.087 eV among these 4 methods, or 12% of their mean size.", "The adsorption energy spans 0.411 eV among these 4 methods, or 10% of their mean size.", "They agree on the sign of each energy that more than one of them gives."], "rates_per_second": {"about": "At 25, 100, 250 and 400 °C, for crossing one copy of that saddle from the site that its barrier counts from, by transition-state theory with no tunnelling or recrossing. Every method takes r²SCAN+rVV10's prefactors, which treat the adatom alone, on a held slab, as a quantum harmonic oscillator. The prefactors haven't been checked against measurements, and an error of 0.1 eV in a barrier changes a rate 49-fold at 25 °C and 5.6-fold at 400 °C.", "hopping, in the easiest direction": {"prefactor": "2.6e12, 2.6e12, 2.5e12, 2.5e12 (from vibrations of 1.4, 3.1 and 4.8 THz at the site, and 2.2 and 3.8 THz across the saddle)", "r²SCAN+rVV10": "3.9e0, 9.3e2, 4.7e5, 1.5e7", "rev-vdW-DF2": "1.5e0, 4.4e2, 2.8e5, 9.8e6", "PBEsol": "3.2e1, 5.0e3, 1.6e6, 3.8e7", "HSE06": "1.1e0, 3.3e2, 2.3e5, 8.4e6", "fastest_over_slowest": "30, 15, 6.9, 4.5"}, "hopping, in any other direction": {"prefactor": "3.2e12, 3.1e12, 3.1e12, 3.1e12 (from vibrations of 1.4, 3.1 and 4.8 THz at the site, and 2.1 and 3.2 THz across the saddle)", "r²SCAN+rVV10": "1.1e-15, 3.6e-10, 6.9e-4, 2.1e0", "rev-vdW-DF2": "1.0e-12, 8.5e-8, 3.4e-2, 4.4e1", "PBEsol": "6.7e-15, 1.5e-9, 2.0e-3, 4.8e0", "HSE06": "9.0e-18, 7.7e-12, 4.5e-5, 2.5e-1", "fastest_over_slowest": "1.1e5, 1.1e4, 7.6e2, 1.7e2"}}, "routes_in_r²SCAN+rVV10": {"barrier for hopping, in the easiest direction": "The route runs along [1-210]. On the corrected potential the route has 3 moves, of 1.8, 3.1 and 1.8 Å, and advances by (-2.7, -1.5) Å.", "barrier for hopping, in any other direction": "The route runs across [1-210]. On the corrected potential the route has 3 moves, of 1.8, 3.0 and 1.8 Å, and advances by (-0.4, -5.9) Å."}, "sites_and_saddles_in_r²SCAN+rVV10": {"lowest site": {"nearest_neighbours_A": "1 N at 1.98, 1 Al at 2.46, 2 Al at 2.95", "height_over_the_clean_slab's_outermost_atom_A": 1.61, "most_displaced_atom_of_the_slab": "Al, by 0.26 Å", "adatom's_Bader_charge_e": -0.45, "adatom's_Hirshfeld_moment_muB": 0.0, "highest_filled_and_lowest_empty_level_at_the_sampled_k_points_from_the_vacuum_eV": {"r²SCAN+rVV10": [-5.36, -3.43], "HSE06+D3(BJ)": [-5.72, -2.96]}, "atoms_around_the_adatom_A": "Pt 0.00 0.00 0.00; N 0.57 -1.06 -1.57; Al -0.89 1.66 -1.58; Al 1.70 0.23 -2.40; Al -1.14 -1.28 -2.40; N 0.77 1.86 -2.50; N -1.98 0.39 -2.50; Al 1.42 -2.67 -1.77; N 3.33 0.37 -1.61; N -2.16 -2.56 -1.61; N -1.74 3.26 -1.59; Al 1.79 3.22 -1.81; Al -3.67 0.30 -1.81"}, "saddle of the hop in the easiest direction": {"energy_over_the_lowest_site_eV": 0.699, "nearest_neighbours_A": "1 N at 2.19, 1 Al at 2.40, 1 N at 2.54, 1 Al at 2.60, 1 Al at 2.84", "height_over_the_clean_slab's_outermost_atom_A": 1.62, "most_displaced_atom_of_the_slab": "Al, by 0.19 Å", "adatom's_Bader_charge_e": -0.55, "adatom's_Hirshfeld_moment_muB": 0.07, "highest_filled_and_lowest_empty_level_at_the_sampled_k_points_from_the_vacuum_eV": {"r²SCAN+rVV10": [-4.89, -3.91], "HSE06+D3(BJ)": [-5.21, -3.41]}, "adatom's_rough_share_of_the_motion_along_the_path": 0.74, "atoms_around_the_adatom_A": "Pt 0.00 0.00 0.00; N -1.44 0.02 -1.65; Al -0.56 -1.61 -1.69; N 1.21 1.50 -1.66; Al 1.98 -0.14 -1.67; Al -0.41 1.30 -2.49; N 1.06 -1.47 -2.56; Al -3.15 -0.20 -2.35; N -1.31 2.95 -2.48; N -1.69 -2.90 -2.43"}, "saddle of the hop in another direction": {"energy_over_the_lowest_site_eV": 1.625, "nearest_neighbours_A": "2 Al at 2.41", "height_over_the_clean_slab's_outermost_atom_A": 1.76, "most_displaced_atom_of_the_slab": "Al, by 0.13 Å", "adatom's_Bader_charge_e": -0.61, "adatom's_Hirshfeld_moment_muB": 0.06, "highest_filled_and_lowest_empty_level_at_the_sampled_k_points_from_the_vacuum_eV": {"r²SCAN+rVV10": [-5.4, -4.76], "HSE06+D3(BJ)": [-5.75, -4.31]}, "adatom's_rough_share_of_the_motion_along_the_path": 0.82, "atoms_around_the_adatom_A": "Pt 0.00 0.00 0.00; Al 1.30 0.83 -1.86; Al -1.42 -0.62 -1.85; N 0.27 -0.52 -2.68; N 0.46 2.42 -1.81; N -2.27 0.96 -1.81; Al 1.15 -2.17 -2.53; Al -1.19 2.21 -2.56; N 2.80 -1.96 -1.76; N 0.06 -3.42 -1.76; N 2.99 0.97 -2.59; N -2.48 -1.96 -2.59"}, "other site 1": {"energy_over_the_lowest_site_eV": 0.211, "nearest_neighbours_A": "1 N at 1.98, 1 Al at 2.33", "height_over_the_clean_slab's_outermost_atom_A": 1.85, "most_displaced_atom_of_the_slab": "Al, by 0.22 Å", "adatom's_Bader_charge_e": -0.48, "adatom's_Hirshfeld_moment_muB": 0.0, "highest_filled_and_lowest_empty_level_at_the_sampled_k_points_from_the_vacuum_eV": {"r²SCAN+rVV10": [-5.15, -2.92]}, "atoms_around_the_adatom_A": "Pt 0.00 0.00 0.00; N -0.25 0.47 -1.91; Al 0.64 -1.20 -1.89; Al 0.87 1.76 -2.64; Al -1.95 0.26 -2.64; N 2.48 1.95 -1.85; N -3.01 -0.98 -1.85; N 2.29 -0.99 -2.70; N -0.46 -2.45 -2.70; Al 3.29 0.39 -2.02; Al -2.15 -2.52 -2.02"}}, "clean_surface": {"band_edges_on_a_Γ_centred_2x2_mesh_from_the_vacuum_eV": {"r²SCAN+rVV10": [-5.83, -2.68], "HSE06+D3(BJ)": [-6.3, -2.43]}, "the_same_at_the_k_points_of_the_adatom's_runs,_which_can_miss_the_edges": {"r²SCAN+rVV10": [-5.83, -2.68], "HSE06+D3(BJ)": [-6.3, -2.43]}}, "free_atom": {"moment_muB": {"r²SCAN+rVV10": 2.0, "rev-vdW-DF2": 2.0, "PBEsol": 2.0, "HSE06+D3(BJ)": 2.0}, "has_fractional_occupations_in": ["rev-vdW-DF2", "PBEsol"]}, "notes_on_the_results": {"doubts": ["For the saddle of the hop in another direction, the program warned in r²SCAN+rVV10 of cancelled moments."]}, "run_times": ["r²SCAN+rVV10 relaxation of a clean slab (96 atoms): 56 s on 16 vCPUs (AMD EPYC).", "search for sites and paths on the learned potential PET-MAD-S v1.6.0 (97 atoms): 188 s on 8 vCPUs (AMD EPYC).", "r²SCAN+rVV10 single points that steer the search in the DFT code, 7 runs (97 atoms): 191 to 375 s each on 16 vCPUs (AMD EPYC 9755, Intel Xeon, Intel Xeon 6975P-C).", "search for sites and paths on the learned potential PET-MAD-S v1.6.0, corrected to the DFT points so far, 4 runs (97 atoms): 294 to 763 s each on 8 vCPUs (AMD EPYC).", "r²SCAN+rVV10 points that settle a minimum, and its search for lower states, in the DFT code, 2 runs (97 atoms): 177 to 290 s each on 16 vCPUs (AMD EPYC, Intel Xeon 6975P-C).", "r²SCAN+rVV10 points that settle a saddle, and its search for lower states, in the DFT code, 4 runs (97 atoms): 556 to 3,449 s each on 16 vCPUs (Intel Xeon, Intel Xeon 6975P-C).", "r²SCAN+rVV10 single point of a clean slab, with the search for lower states, in the DFT code (96 atoms): 49 s on 16 vCPUs (AMD EPYC).", "r²SCAN+rVV10 states of a free atom in the DFT code (1 atoms): 323 s on 8 vCPUs (AMD EPYC).", "r²SCAN+rVV10 single point of a clean slab, for its band edges, in the DFT code (96 atoms): 10 s on one H200.", "r²SCAN+rVV10 single points for the adatom's vibrations in the DFT code, 3 runs (97 atoms): 184 to 357 s each on 16 vCPUs (Intel Xeon).", "rev-vdW-DF2 relaxation of a clean slab, 2 runs (96 atoms): 24 to 69 s each on 16 vCPUs (AMD EPYC).", "rev-vdW-DF2 single point of a clean slab, with the search for lower states, in the DFT code (96 atoms): 47 s on 16 vCPUs (AMD EPYC).", "rev-vdW-DF2 states of a free atom in the DFT code (1 atoms): 52 s on 8 vCPUs (AMD EPYC).", "rev-vdW-DF2 points that settle a minimum, and its search for lower states, in the DFT code, 2 runs (97 atoms): 134 to 396 s each on 16 vCPUs (AMD EPYC, Intel Xeon).", "rev-vdW-DF2 points that settle a saddle, and its search for lower states, in the DFT code, 3 runs (97 atoms): 218 to 393 s each on 16 vCPUs (AMD EPYC, Intel Xeon).", "PBEsol relaxation of a clean slab, 2 runs (96 atoms): 17 to 50 s each on 16 vCPUs (AMD EPYC).", "PBEsol single point of a clean slab, with the search for lower states, in the DFT code (96 atoms): 44 s on 16 vCPUs (AMD EPYC).", "PBEsol states of a free atom in the DFT code (1 atoms): 22 s on 8 vCPUs (AMD EPYC).", "PBEsol points that settle a minimum, and its search for lower states, in the DFT code, 2 runs (97 atoms): 135 to 187 s each on 16 vCPUs (Intel Xeon).", "PBEsol points that settle a saddle, and its search for lower states, in the DFT code, 3 runs (97 atoms): 100 to 227 s each on 16 vCPUs (AMD EPYC, Intel Xeon).", "HSE06+D3(BJ) single point of a clean slab, with the search for lower states, in the DFT code (96 atoms): 28 s on one H100.", "HSE06+D3(BJ) states of a free atom in the DFT code (1 atoms): 70 s on 8 vCPUs (AMD EPYC).", "HSE06+D3(BJ) single point of a clean slab, for its band edges, in the DFT code (96 atoms): 8 s on one H100.", "HSE06+D3(BJ) single points, with the search for lower states, in the DFT code (97 atoms): 122 s on one H100."]}